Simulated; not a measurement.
{"formula": "ZrGeTe4", "space_group": "Cmc2_1", "property": "point defect", "of": {"defect": "As on Te's site", "site": ["Te", "4a", 0, 0.4815, 0.4698]}, "method": {"name": "HSE06 supercell at one k-point, with the atoms held where r²SCAN+rVV10 left them after a search in PBEsol, and corrected for its size", "program": "VASP 6.6.1, with our DFT code for the band gap and the permittivities, and pydefect 0.10.1 for the correction"}, "notes": ["Charges from +1 to −3 were calculated, in a supercell of 48 atoms whose images lie 10.1 Å apart. There, at one mean-value k-point, away from Γ, VASP relaxed 18 defect structures with PBEsol, and then, with r²SCAN+rVV10, the best at each charge that the defect held. A relaxation stops, often at its first step in the second functional, once it is predicted to gain under 4 meV more in the first or 8 meV in the second, and that gain is counted. One that runs out of steps may have up to 50 meV left. The size correction (after Kumagai and Oba) uses a static permittivity of 11 to 21 by axis. Of three sites it is on the one that is lowest at a charge of −1, by 0.31 and 0.45 eV in PBEsol. Its other charges were started only there, and on another site its levels may differ. Of the four sites that Te has, only three were calculated.", "Only the nearest neighbours are listed, so longer bonds may be left out.", "A shallow level's depth isn't the hybrid's own, since the model takes its mass and permittivity from the study in r²SCAN."], "caution": "The crystal's structure or ground state is in some doubt; see the notes after the results.", "values": {"host_band_gap_eV": 0.75, "stable_charges": [0, -1], "transition_levels": [{"charges": "0/-1", "above_valence_band_eV": 0.02, "below_conduction_band_eV": 0.72, "kind": "shallow acceptor"}]}, "structure": {"cell": {"a": 4.007, "b": 16.194, "c": 11.078}, "sites": [["Zr", "4a", 0, 0.1529, 0], ["Ge", "4a", 0, 0.2716, 0.1911], ["Te", "4a", 0, 0.1208, 0.7264], ["Te", "4a", 0, 0.2217, 0.4233], ["Te", "4a", 0, 0.3994, 0.6859], ["Te", "4a", 0, 0.4815, 0.4698]], "relaxed_in": "r²SCAN+rVV10", "starting_structure": "a measured one from the Crystallography Open Database"}, "ground_state": {"method": "r²SCAN+rVV10", "program": "our DFT code", "energy_above_hull_meV_per_atom": 0, "magnetic_order": "none"}, "notes_on_the_results": {"notes": ["VASP then ran HSE06 on two of the defect's structures and on the perfect cell, with the atoms held. Those are the states that were stable in r²SCAN or might become so, and the hybrid hasn't tested any other charge. The valence-band top is the perfect cell's highest level, moved by r²SCAN's step from its k-point to the true top, and the gap of 0.7 eV is HSE06's by our DFT code. These values leave out spin–orbit coupling, which narrows the ground state's gap by 0.09 eV.", "As the Fermi level rises through the gap, the defect's charge goes from 0 to −1. (0/−1) is shallow: no deeper state of its hole was found, and a hydrogen-like model with a calculated band mass of 0.42 free-electron masses binds it by roughly 0.022 eV. No positive state was found to be stable in the gap.", "Counting from the valence-band top, the study from r²SCAN+rVV10's energies, in the same gap, has (0/−1) shallow, about 0.022 eV from the valence-band top by a hydrogen-like model.", "At a charge of −1, it has 1 Te at 2.60 Å and 2 Zr at 2.74 Å, where Te had 1 Te at 2.74 Å and 2 Zr at 2.98 Å, and lies 0.3 Å off the site.", "The remaining notes are on the crystal's structure and ground state.", "In r²SCAN+rVV10, a gap as narrow as this crystal's is often half the real one, or less."], "on_the_method": {"known_error": "Only two deep acceptors' levels were checked, which were 0.06 and 0.13 eV deeper than measured."}}, "run_times": {"this_property": ["Our DFT code, r²SCAN single point, 2 runs (12 atoms): 9 s (24 k-points) and 18 s (120 k-points) on 4 vCPUs (AMD EPYC).", "Our DFT code, r²SCAN single point with band energies (12 atoms, 81 k-points, bands at 100 k-points): 24 s on 16 vCPUs (AMD EPYC).", "Our DFT code, r²SCAN single point with band energies (12 atoms, 81 k-points, bands at 18 k-points): 30 s on 4 vCPUs (AMD EPYC).", "Our DFT code, HSE06 single point with band energies (12 atoms, 81 k-points, bands at 4 k-points): 2.9 min on 32 vCPUs (AMD EPYC).", "Our DFT code, r²SCAN single point with band energies (12 atoms, 81 k-points, bands at 4 k-points): 23 s on 4 vCPUs (AMD EPYC).", "Our DFT code, r²SCAN DFPT Γ-point phonons, permittivity and Born charges with their ground state (12 atoms, 120 k-points, further k-points of its own for the field's response): 3.2 min on 16 vCPUs (AMD EPYC).", "pydefect, finite-size charge corrections, 19 runs: 2 to 3 s each on 4 vCPUs, summing to 42 s.", "Its runs, timed or not, include those on the perfect crystal, and the semilocal search for the defect's structures."]}}